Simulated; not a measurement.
{"formula": "BaSrSn2", "space_group": "Pmc2_1", "property": "Bader charges", "method": {"name": "r²SCAN, with Bader's analysis of the density", "program": "our DFT code", "known_error": "In our tests on over 100 crystals, our DFT code's and VASP's mean charges of an element differed by 0.01 e in the median, and by about 0.3 e at most, in perchlorates, where our DFT code's match a calculation with all the electrons."}, "notes": ["A Bader charge is not an oxidation state: in a salt it's usually smaller, and in an alloy it also counts how the atoms share the space.", "Our own script averages the atoms' charges, and gives any maximum of the density on a bond between two like atoms of a non-metal or metalloid to those atoms.", "Electrons between the atoms, as in an electride, count as an atom's unless the density has a maximum there.", "The values leave out spin–orbit coupling."], "caution": "The crystal's structure or ground state is in some doubt; see the notes after the results.", "structure": {"cell": {"a": 4.609, "b": 6.662, "c": 9.719}, "sites": [["Ba", "2a", 0, 0.1331, 0], ["Sr", "2b", 0.5, 0.3665, 0.3686], ["Sn", "2a", 0, 0.3854, 0.6474], ["Sn", "2b", 0.5, 0.1288, 0.7185]], "relaxed_in": "r²SCAN", "starting_structure": "a calculated one from the Alexandria database"}, "values": {"mean_charges_e": {"Ba": 1.16, "Sr": 1.34, "Sn": -1.25}, "mean_basin_volumes_Å3": {"Ba": 31.8, "Sr": 24.0, "Sn": 46.7}}, "ground_state": {"method": "r²SCAN", "program": "our DFT code", "energy_above_hull_meV_per_atom": 27, "magnetic_order": "none"}, "notes_on_the_results": {"notes": ["The remaining notes are on the crystal's structure and ground state.", "Another structure of this formula, one from OQMD in space group Amm2, lies 18 meV per atom below the crystal."]}, "run_times": {"this_property": ["Our DFT code, r²SCAN single point with Bader charges (8 atoms, 320 k-points): 85 s on 4 vCPUs (Intel Xeon)."]}}